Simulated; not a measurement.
{"formula": "Sr2Al3Ge4", "space_group": "Cmce", "property": "orbital make-up of the electronic states", "method": {"name": "r²SCAN, with Löwdin's projections of the states", "program": "our DFT code", "known_error": "In our tests on 61 crystals, our DFT code and VASP agreed within 0.05 eV on a centre and 1 point on a share nine times in ten, but another choice of orbitals often changes a share by 10 to 60% of itself, and typically moves a centre by 0.1 eV, or by 0.3 for an early metal's d and 0.7 for a metal's p."}, "notes": ["Our DFT code projects the states on free atoms' orbitals, made orthogonal by Löwdin's method, and our own script averages over energy, so counts and shares are approximate.", "A shell's centre is the mean energy of the middle 80% of its filled states, over all its element's atoms, and its marks are the means around their 10% and 90% points. Its count includes its share of the bonds, so a formally empty shell has one too.", "Energies are from the Fermi level, and states are counted down to −17 eV. A shell may have gaps between its marks, so its centre is a mean and needn't be a level. Weight in a distant band can pull a mark far out, and the centre too.", "Densities of states are of both spins, and are converged to about 5%, except beside narrow peaks and in dips. Those at the Fermi level are averaged over about 0.1 eV, so beside a steep edge they take in its tail.", "The rest of the states lies in shells that aren't named, such as most elements' outer s, or in no orbital, as between the atoms. Most metals' empty p shells aren't projected on, so their neighbours' counts and shares take in part of that weight.", "The empty d shell of Sr is projected on for the shares, and not for the counts.", "The d shell of Sr is wide enough to take in part of the neighbours' states, so its weight at the Fermi level can be too high."], "values": {"filled_shells": {"Al 3p": {"electrons_per_atom": 2.0, "centre_eV": -4.16, "lower_mark_eV": -9.4, "upper_mark_eV": -1.0}, "Ge 4s": {"electrons_per_atom": 1.5, "centre_eV": -8.07, "lower_mark_eV": -10.3, "upper_mark_eV": -2.8}, "Ge 4p": {"electrons_per_atom": 3.1, "centre_eV": -2.53, "lower_mark_eV": -6.0, "upper_mark_eV": -0.5}}, "states_at_the_fermi_level_per_eV_per_atom": 0.32, "mean_states_per_eV_per_atom_in_ranges_from_the_fermi_level": {"−1.5 to 0 eV": 0.45, "−0.3 to 0 eV": 0.35, "0 to 0.3 eV": 0.29, "0 to 1.5 eV": 0.25}, "shares_at_the_fermi_level_percent": {"Ge 4p": 65, "Sr 4d": 14, "Al 3p": 9, "Ge 4s": 5, "the rest": 7}, "states_at_the_fermi_level_per_eV_per_atom_of_its_element": {"Sr 4d": 0.2, "Al 3p": 0.087, "Ge 4s": 0.035, "Ge 4p": 0.47}}, "structure": {"cell": {"a": 6.105, "b": 15.644, "c": 8.001}, "sites": [["Sr", "8f", 0, 0.1119, 0.4132], ["Al", "4a", 0, 0, 0], ["Al", "8e", 0.25, 0.2841, 0.25], ["Ge", "8e", 0.25, 0.4464, 0.25], ["Ge", "8f", 0, 0.1894, 0.048]], "relaxed_in": "r²SCAN", "starting_structure": "a calculated one from the Alexandria database"}, "ground_state": {"method": "r²SCAN", "program": "our DFT code", "energy_above_hull_meV_per_atom": 137, "magnetic_order": "none"}, "notes_on_the_results": {"notes": ["Within 1.5 eV of the Fermi level the density of states, per eV and atom and averaged over about 0.1 eV, is highest (0.54) at −1.30 eV. Within 1.5 eV of the Fermi level it is lowest (0.13) at +0.50 eV."]}, "run_times": {"this_property": ["Our DFT code, r²SCAN single point with density of states, 2 runs (18 atoms, 180 k-points, 1,152-point k-mesh for the density of states): 1.8 min each on 16 vCPUs (Intel Xeon).", "Of these, the runs added for the analysis of the shells (methods run: r²SCAN) used 29 vCPU-minutes.", "Of these, the runs added for the analysis of the Fermi level (methods run: r²SCAN) used 29 vCPU-minutes.", "A calculation may also rest on runs that weren't added for it."]}}